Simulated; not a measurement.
{"material": "amorphous SiO₂/largely crystalline HfO₂ with an oxide layer of 75% Yb and 25% Ti", "family": "dipole layers between amorphous silica and largely crystalline hafnia", "design": {"dopant": "Ti", "codopant": "Yb", "share": 75}, "added_cations_1e14_per_cm2": {"Ti": 1.81, "Yb": 5.44}, "method": "Learned potentials made this structure. NEP89 quenched the two films, and PET-MAD relaxed them, and then, with every mass set to 25 u, melted the middle of the stack at 5000 K, held it at 3200 K for 4.5 ps, cooled it to 1400 K in 9 ps and then to 100 K, and relaxed it. r²SCAN in VASP at 420 eV (PAW, Γ point, dipole correction) then relaxed it for up to 12 steps, towards 0.12 eV/Å. Atoms tagged 0 stayed where the potentials put them, and those tagged 2 moved as one body. A threshold shift is the vacuum step of a blank, which is the same stack with a layer of HfO₂, less this stack's. The learned potential is poor for open 4f shells, so it melted Lu in place of Yb, and only the DFT relaxation tells the two apart. There Yb is trivalent, with its 4f electrons held in the core, so their levels are left out of the gap. Our DFT code has no PAW file of Eu, Gd or Yb with 4f in the core, so VASP calculated these cells. The undoped ones are our DFT code's.", "check_against_measurements": "This method missed its check: for six elements, differences between mean shifts were 0.32 V off, where 0.25 was allowed and predicting no change gives 0.44. That supports a large change's direction, and not its size. The other quantities are unchecked. Measured with Ti alone, in other stacks: about +0.25 V for 1 nm of its oxide (Maeng et al., Applied Physics Letters 96, 082905, 2010). No measured shift was compared for Yb.", "limits": "There is no silicon channel, gate metal or fixed charge, and the layer was put at the interface by hand. The potentials have no explicit long-range electrostatics. PET-MAD's energies favour large dipoles more than r²SCAN's do, so it probably exaggerates differences between layers. The slab's free faces can set its gap. The melt's height is fixed by an assumed volume for each oxide, which the added thickness mostly repeats.", "note": "This is one small glass. Its step scatters from glass to glass by 0.6 to 1.2 V, depending on the layer, so only the mean of many is a prediction. A state's shares are of its weight inside VASP's PAW spheres, and another division would give other shares.", "zero_of_the_shifts": "The blank only adds HfO₂ to HfO₂, which should shift nothing, yet its vacuum step lies 0.26 ± 0.05 V from that of the stack with no layer, for an unknown cause. So the zero of these shifts is unsure by about that much, and those from the blank were mostly more negative than the measured ones. This layer's mean shift is negative from the blank and positive from the stack with no layer, so the calculation doesn't show which way it moves a threshold.", "threshold_shift_of_all_cells_V": {"mean": -0.137, "standard_error": 0.068, "cells": 126, "mean_from_the_stack_with_no_layer": 0.123}, "r2SCAN": {"vacuum_step_hafnia_less_silica_eV": -1.394, "slab_gap_eV": 3.537, "highest_filled_state_shares": {"Si": 0.0, "O": 0.91, "Hf": 0.0, "Yb": 0.08, "Ti": 0.0}, "lowest_empty_state_shares": {"Si": 0.0, "O": 0.08, "Hf": 0.01, "Yb": 0.02, "Ti": 0.89}, "threshold_shift_V": -0.581, "largest_force_left_eV_per_angstrom": 0.149, "dopants": {"Ti": {"effective_coordination_number": 4.59, "oxygen_bond_angstrom": 1.881, "share_of_its_oxygens_on_Si": 0.44, "share_of_its_oxygens_on_Hf": 0.33}, "Yb": {"effective_coordination_number": 5.34, "oxygen_bond_angstrom": 2.213, "share_of_its_oxygens_on_Si": 0.46, "share_of_its_oxygens_on_Hf": 0.5}}, "Si_O_Si_bridges": 40, "oxygens_on_one_Si": 16, "O_O_bonds": 0}, "structure_from_the_learned_potentials": {"cell_angstrom": [10.5, 10.5, 29.0], "elements": "Si Si O O O Si O Si Si O O Si O O Si O O O O O O Si O O Si Si Si Si O O O Si O O O O Si O Si O O O O O Si O O O Si O O Si O Si O O Si O O O Si O Si O O O O O Si O Si O O O O Hf O Hf O Hf O O Hf O Hf Hf O O Hf O O O Hf O Hf O Hf O O O Hf O Hf O Hf Hf O Hf O O O O O O O O O O O O Hf O O O O Hf Hf O O Hf O O O Hf Hf Hf O Hf O O Hf O O O Yb O Yb O O Yb O O O Ti O Ti Yb O Yb O O O Yb O O", "tags": "011011000100011110110110101111011001110111111100100100111010000011000100212111112222122221121212211111221112212111212121221212121222212221112211111111111111111111111", "positions_angstrom": [[5.265, 9.789, 6.217], [7.524, 5.779, 9.284], [1.543, 5.675, 13.808], [4.364, 3.748, 6.622], [8.614, 5.326, 10.383], [0.293, 5.995, 12.772], [2.082, 4.79, 7.272], [4.171, 7.804, 8.23], [0.012, 1.104, 6.944], [2.602, 8.851, 11.514], [4.382, 6.175, 7.95], [0.307, 8.926, 5.952], [2.952, 1.602, 7.427], [7.548, 3.713, 13.499], [8.919, 9.478, 11.109], [6.979, 6.214, 12.776], [3.031, 7.837, 14.038], [5.263, 8.869, 7.594], [9.762, 2.988, 10.91], [8.4, 0.461, 11.576], [6.665, 4.502, 8.743], [3.863, 7.841, 11.357], [1.731, 2.925, 9.154], [0.81, 10.486, 6.056], [7.738, 1.436, 16.138], [8.231, 9.89, 6.189], [3.088, 6.294, 13.562], [6.754, 7.402, 11.719], [6.261, 8.026, 16.248], [8.859, 0.232, 16.014], [0.596, 0.721, 8.442], [7.56, 7.072, 16.302], [9.475, 5.629, 13.648], [3.448, 6.298, 5.581], [4.139, 8.991, 5.291], [7.98, 8.448, 11.95], [1.203, 8.973, 12.271], [6.749, 2.883, 10.824], [2.056, 1.378, 8.76], [3.398, 6.394, 11.96], [9.177, 8.6, 9.738], [1.375, 0.175, 15.888], [6.655, 6.852, 10.176], [7.494, 5.787, 15.305], [9.96, 4.441, 10.332], [2.045, 2.271, 12.029], [1.498, 8.148, 5.161], [10.365, 4.466, 8.749], [7.831, 5.244, 13.774], [6.758, 9.815, 5.531], [2.825, 8.132, 7.372], [5.758, 3.398, 9.72], [8.307, 6.558, 8.042], [2.994, 7.885, 5.764], [4.056, 7.933, 9.782], [3.003, 0.986, 10.041], [3.491, 2.145, 11.208], [8.932, 0.849, 6.581], [0.055, 9.825, 11.455], [9.318, 9.075, 5.263], [3.603, 5.219, 6.842], [0.397, 2.699, 6.833], [4.455, 2.186, 7.228], [5.073, 0.924, 6.391], [4.241, 3.462, 10.512], [0.459, 5.273, 11.354], [5.297, 2.321, 8.627], [10.45, 8.149, 7.371], [1.056, 3.74, 7.942], [5.331, 8.174, 11.984], [9.045, 8.014, 8.2], [8.076, 9.159, 7.622], [2.143, 5.557, 23.779], [4.092, 1.692, 18.029], [9.138, 5.557, 23.776], [9.19, 8.335, 18.496], [5.697, 6.938, 19.846], [3.925, 5.767, 19.725], [1.914, 8.029, 16.387], [7.338, 0.365, 19.689], [9.132, 2.747, 23.835], [2.137, 0.306, 23.785], [0.39, 1.598, 23.413], [0.393, 0.345, 21.829], [9.22, 3.228, 18.289], [9.145, 9.436, 22.316], [9.143, 0.308, 23.787], [0.389, 3.071, 22.027], [3.89, 6.846, 23.411], [9.034, 1.646, 19.553], [4.265, 6.714, 17.747], [5.64, 7.996, 23.838], [7.418, 5.692, 19.741], [5.636, 0.306, 23.772], [2.066, 8.452, 18.422], [7.398, 0.339, 21.829], [2.141, 4.184, 22.308], [9.097, 6.939, 19.931], [2.309, 7.0, 19.78], [2.067, 4.494, 20.139], [5.652, 3.11, 18.552], [9.133, 9.686, 20.187], [9.136, 4.182, 22.31], [7.376, 5.593, 21.829], [0.446, 5.704, 19.733], [3.89, 0.477, 19.672], [8.793, 2.688, 16.323], [5.633, 4.186, 22.312], [2.143, 2.749, 23.836], [0.413, 7.606, 12.596], [2.14, 7.999, 23.837], [0.421, 7.103, 18.206], [2.113, 1.662, 19.649], [5.607, 9.638, 20.108], [7.395, 8.317, 22.026], [0.128, 4.6, 17.963], [5.636, 5.554, 23.79], [2.138, 9.704, 20.139], [3.878, 0.337, 21.824], [0.34, 1.893, 17.711], [5.641, 9.428, 22.308], [5.633, 2.747, 23.836], [0.346, 9.621, 18.291], [3.892, 8.313, 22.018], [9.11, 7.611, 16.364], [3.885, 1.597, 23.405], [4.164, 5.146, 16.374], [3.888, 3.061, 22.011], [5.669, 4.43, 20.205], [7.39, 6.846, 23.413], [0.393, 8.317, 22.016], [0.395, 5.594, 21.824], [7.383, 3.067, 22.017], [0.404, 0.603, 19.67], [0.393, 6.85, 23.407], [2.142, 9.435, 22.31], [3.895, 5.59, 21.827], [5.638, 8.244, 18.259], [5.731, 1.645, 19.958], [2.227, 5.031, 16.582], [7.386, 1.6, 23.407], [9.146, 7.997, 23.839], [5.454, 3.602, 16.511], [9.236, 4.406, 20.16], [10.418, 1.532, 12.089], [1.475, 9.952, 13.528], [0.574, 6.267, 16.252], [3.802, 10.455, 14.989], [7.42, 9.363, 18.313], [6.75, 1.951, 12.613], [3.957, 4.263, 18.391], [4.139, 5.462, 14.411], [6.705, 1.384, 14.902], [10.416, 1.202, 15.924], [7.42, 4.126, 18.383], [2.47, 9.264, 15.074], [4.821, 1.537, 16.038], [3.901, 9.428, 18.179], [2.437, 1.546, 14.045], [0.215, 1.886, 14.21], [7.439, 6.744, 17.95], [3.005, 2.635, 15.72], [2.212, 3.062, 17.853], [4.491, 1.648, 12.426], [6.841, 1.415, 17.55]]}, "structure_after_r2SCAN": {"cell_angstrom": [10.5, 10.5, 29.0], "elements": "Si Si O O O Si O Si Si O O Si O O Si O O O O O O Si O O Si Si Si Si O O O Si O O O O Si O Si O O O O O Si O O O Si O O Si O Si O O Si O O O Si O Si O O O O O Si O Si O O O O Hf O Hf O Hf O O Hf O Hf Hf O O Hf O O O Hf O Hf O Hf O O O Hf O Hf O Hf Hf O Hf O O O O O O O O O O O O Hf O O O O Hf Hf O O Hf O O O Hf Hf Hf O Hf O O Hf O O O Yb O Yb O O Yb O O O Ti O Ti Yb O Yb O O O Yb O O", "tags": "011011000100011110110110101111011001110111111100100100111010000011000100212111112222122221121212211111221112212111212121221212121222212221112211111111111111111111111", "positions_angstrom": [[5.265, 9.789, 6.217], [7.575, 5.74, 9.286], [1.746, 5.418, 13.716], [4.364, 3.748, 6.622], [8.651, 5.237, 10.388], [0.459, 5.801, 12.735], [2.082, 4.79, 7.272], [4.171, 7.804, 8.23], [0.012, 1.104, 6.944], [2.612, 8.544, 11.471], [4.382, 6.175, 7.95], [0.307, 8.926, 5.952], [2.952, 1.602, 7.427], [7.724, 3.429, 13.328], [9.017, 9.374, 11.143], [7.179, 6.033, 12.739], [3.35, 7.502, 13.891], [5.263, 8.869, 7.594], [9.907, 2.94, 10.968], [8.541, 0.386, 11.544], [6.665, 4.502, 8.743], [3.961, 7.637, 11.341], [1.749, 2.927, 9.156], [0.81, 10.486, 6.056], [8.17, 0.88, 15.957], [8.231, 9.89, 6.189], [3.33, 5.956, 13.426], [6.858, 7.274, 11.76], [6.698, 7.668, 16.115], [9.316, -0.304, 15.824], [0.596, 0.721, 8.442], [7.924, 6.623, 16.169], [9.663, 5.275, 13.535], [3.448, 6.298, 5.581], [4.139, 8.991, 5.291], [8.054, 8.366, 11.977], [1.286, 8.751, 12.328], [6.863, 2.723, 10.714], [2.056, 1.378, 8.76], [3.572, 6.109, 11.812], [9.25, 8.569, 9.74], [1.957, -0.099, 15.916], [6.734, 6.803, 10.199], [7.708, 5.354, 15.193], [10.02, 4.386, 10.334], [2.185, 2.147, 12.058], [1.498, 8.148, 5.161], [10.365, 4.466, 8.749], [8.018, 4.953, 13.635], [6.758, 9.815, 5.531], [2.825, 8.132, 7.372], [5.828, 3.356, 9.716], [8.307, 6.558, 8.042], [2.994, 7.885, 5.764], [4.186, 7.923, 9.787], [3.03, 0.944, 10.004], [3.592, 2.047, 11.178], [8.932, 0.849, 6.581], [0.136, 9.668, 11.591], [9.318, 9.075, 5.263], [3.603, 5.219, 6.842], [0.397, 2.699, 6.833], [4.455, 2.186, 7.228], [5.073, 0.924, 6.391], [4.34, 3.398, 10.574], [0.595, 5.242, 11.245], [5.297, 2.321, 8.627], [10.45, 8.149, 7.371], [1.056, 3.74, 7.942], [5.403, 7.976, 12.044], [9.045, 8.014, 8.2], [8.076, 9.159, 7.622], [2.579, 4.945, 23.566], [4.503, 1.117, 17.856], [9.575, 4.944, 23.562], [9.623, 7.782, 18.342], [6.107, 6.351, 19.691], [4.387, 5.185, 19.493], [2.281, 7.593, 16.234], [7.763, -0.218, 19.514], [9.568, 2.135, 23.622], [2.574, -0.306, 23.572], [0.826, 0.986, 23.2], [0.83, -0.268, 21.616], [9.623, 2.687, 18.179], [9.582, 8.824, 22.102], [9.58, -0.304, 23.573], [0.825, 2.459, 21.813], [4.327, 6.234, 23.198], [9.425, 1.052, 19.4], [4.78, 6.062, 17.513], [6.076, 7.384, 23.625], [7.82, 5.137, 19.55], [6.072, -0.306, 23.558], [2.473, 7.902, 18.26], [7.835, -0.273, 21.615], [2.578, 3.572, 22.094], [9.509, 6.336, 19.728], [2.771, 6.385, 19.548], [2.458, 3.86, 19.873], [6.099, 2.533, 18.372], [9.591, 9.095, 20.011], [9.572, 3.57, 22.096], [7.813, 4.981, 21.616], [0.87, 5.138, 19.527], [4.331, -0.125, 19.479], [9.207, 2.128, 16.22], [6.07, 3.574, 22.098], [2.579, 2.136, 23.622], [0.48, 7.42, 12.729], [2.577, 7.386, 23.624], [0.849, 6.595, 18.071], [2.556, 1.034, 19.506], [6.022, 9.042, 19.92], [7.831, 7.705, 21.813], [0.41, 4.133, 17.773], [6.072, 4.942, 23.576], [2.56, 9.097, 19.956], [4.315, -0.275, 21.61], [0.74, 1.403, 17.668], [6.078, 8.816, 22.095], [6.07, 2.134, 23.622], [0.754, 9.096, 18.105], [4.328, 7.701, 21.805], [9.503, 7.072, 16.242], [4.322, 0.985, 23.192], [4.505, 4.42, 16.134], [4.324, 2.449, 21.797], [6.097, 3.837, 20.014], [7.826, 6.234, 23.2], [0.83, 7.705, 21.803], [0.831, 4.982, 21.611], [7.82, 2.454, 21.803], [0.81, 0.029, 19.506], [0.83, 6.238, 23.194], [2.579, 8.822, 22.096], [4.331, 4.978, 21.614], [6.042, 7.659, 18.08], [6.162, 1.045, 19.76], [2.584, 4.529, 16.566], [7.822, 0.988, 23.194], [9.582, 7.384, 23.625], [5.963, 3.03, 16.352], [9.678, 3.806, 19.995], [10.582, 1.462, 12.122], [1.731, 9.661, 13.58], [0.989, 5.747, 16.117], [4.201, 10.089, 14.718], [7.856, 8.779, 18.192], [6.901, 1.707, 12.467], [4.422, 3.657, 18.203], [4.342, 5.04, 14.241], [7.156, 0.905, 14.701], [10.845, 0.731, 15.866], [7.839, 3.568, 18.228], [2.85, 8.909, 14.99], [5.295, 0.989, 15.889], [4.314, 8.844, 17.993], [2.825, 1.243, 13.963], [0.612, 1.568, 14.235], [7.783, 6.21, 17.785], [3.6, 2.343, 15.577], [2.652, 2.508, 17.848], [4.604, 1.436, 12.34], [7.248, 0.805, 17.348]]}, "run_times": ["melt and quench of 2 cells with the learned potential PET-MAD, 64 runs (165 atoms): 2,220 to 6,643 s each on 4 vCPUs (AMD EPYC, Intel Xeon).", "r²SCAN relaxation in VASP, 127 runs (165 atoms): 1,233 to 15,288 s each on 16 vCPUs (AMD EPYC, Intel Xeon).", "HSE06 single point in VASP, 4 runs (165 atoms): 1,239 to 1,842 s each on 16 vCPUs (AMD EPYC, Intel Xeon)."]}